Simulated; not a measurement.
{"formula": "Ba3SrTa2O9", "space_group": "P-3m1", "property": "Seebeck coefficient against doping and temperature", "of": {"carriers": "electrons"}, "method": {"name": "Boltzmann equation at a constant relaxation time, on HSE06's bands with spin–orbit coupling, as our own script fitted them to its levels and r²SCAN's", "program": "The DFT code and BoltzTraP2 26.3.1"}, "notes": ["BoltzTraP2 interpolated the bands from 158 k-points that symmetry leaves distinct, and misses further points near the edges by about 1 meV.", "Each mass is that of one parabolic band with as many electrons and the same conductivity or Seebeck coefficient.", "The values without an axis are for grains of all orientations side by side.", "While one sign of carrier conducts, the coefficient depends on how the relaxation time changes with energy, and not on its length. The second set of values has scattering in proportion to the density of states, which in doped crystals missed measurements by more, nearly always falling short, and sometimes had the wrong sign.", "Doping only moves the Fermi level in the static crystal's bands, which is crude at 10²¹ per cm³. Phonon drag and polarons are left out, and whether the crystal can be so doped or so heated isn't calculated.", "The remaining notes are on the crystal's structure and ground state.", "In a wide-gap oxide of Ti, V, Nb, Ta, Mo or W, the gap in r²SCAN is typically 0 to 15% below the measured edge of absorption, by our tests.", "With spin–orbit coupling a gap in r²SCAN is usually too narrow, so it needn't be nearer the real one than the gap without."], "caution": "Some of these results are doubtful; see the notes after them.", "structure": {"cell": {"a": 5.962, "c": 7.571}, "sites": [["Ba", "1a", 0, 0, 0], ["Ba", "2d", "1/3", "2/3", 0.3108], ["Sr", "1b", 0, 0, 0.5], ["Ta", "2d", "1/3", "2/3", 0.8354], ["O", "3e", 0.5, 0, 0], ["O", "6i", 0.1781, 0.8219, 0.7001]], "relaxed_in": "r²SCAN", "starting_structure": "a calculated one from the Materials Project"}, "values": {"net_doping_per_cm3": [1e+18, 1e+19, 1e+20, 1e+21], "seebeck_coefficient_microvolt_per_K": {"300 K": [-521, -331, -185, -83], "600 K": [-683, -486, -298, -134], "900 K": [-745, -547, -351, -166]}, "seebeck_coefficient_with_scattering_by_density_of_states_microvolt_per_K": {"300 K": [-406, -216, -73, -48], "600 K": [-549, -353, -178, -87], "900 K": [-642, -444, -257, -121]}, "seebeck_coefficient_by_axis_microvolt_per_K": {"a": {"300 K": [-518, -328, -183, -84], "600 K": [-682, -485, -298, -135], "900 K": [-746, -548, -353, -168]}, "c": {"300 K": [-529, -339, -191, -82], "600 K": [-685, -488, -299, -130], "900 K": [-742, -544, -347, -159]}}, "conductivity_over_relaxation_time_1e18_per_ohm_m_s": {"300 K": [0.03, 0.3, 2.8, 29], "600 K": [0.029, 0.28, 2.8, 28], "900 K": [0.027, 0.27, 2.7, 26]}, "conductivity_over_relaxation_time_by_axis_1e18_per_ohm_m_s": {"a": {"300 K": [0.033, 0.33, 3.1, 31], "600 K": [0.031, 0.31, 3.1, 30], "900 K": [0.03, 0.3, 2.9, 28]}, "c": {"300 K": [0.024, 0.24, 2.4, 25], "600 K": [0.024, 0.24, 2.4, 23], "900 K": [0.023, 0.23, 2.3, 21]}}, "fermi_level_above_the_conduction_band_bottom_eV": {"300 K": [-0.08, -0.02, 0.06, 0.2], "600 K": [-0.24, -0.12, 0.01, 0.18], "900 K": [-0.43, -0.25, -0.07, 0.15]}, "conductivity_mass_in_electron_masses": {"300 K": [0.93, 0.94, 0.99, 0.98], "600 K": [0.99, 0.99, 1.0, 1.0], "900 K": [1.0, 1.0, 1.0, 1.1]}, "seebeck_mass_in_electron_masses": {"300 K": [1.2, 1.3, 1.8, 2.9], "600 K": [2.2, 2.2, 2.3, 2.6], "900 K": [2.3, 2.3, 2.4, 2.4]}, "highest_power_factor_over_relaxation_time_1e10_W_per_m_K2_s": {"300 K": 20, "600 K": 50, "900 K": 72}, "doping_at_that_power_factor_per_cm3": {"300 K": 8e+20, "600 K": 9e+20, "900 K": 1e+21}, "seebeck_coefficient_at_that_power_factor_microvolt_per_K": {"300 K": -92, "600 K": -142, "900 K": -166}, "with_a_coefficient_of_at_least_100_microvolt_per_K": {"highest_power_factor_over_relaxation_time_1e10_W_per_m_K2_s": {"300 K": 20}, "doping_at_that_power_factor_per_cm3": {"300 K": 7e+20}, "seebeck_coefficient_at_that_power_factor_microvolt_per_K": {"300 K": -101}}, "gap_of_these_bands_eV": 4.88}, "ground_state": {"method": "r²SCAN", "program": "dft", "energy_above_hull_meV_per_atom": 0, "magnetic_order": "none"}, "notes_on_the_results": {"notes": ["The bands are r²SCAN's, corrected by a fit to HSE06's own levels at 36 k-points. Near the edges the fit misses a point that is left out of it by about 5 meV, on average.", "The bands have a gap of 4.88 eV, against a gap of 3.88 eV in r²SCAN with spin–orbit coupling.", "Within 0.3 eV of their bottom, the conduction bands have minima at Γ (one valley), at Γ (one valley, 0.08 eV higher) and at Γ (one valley, 0.29 eV higher).", "The highest power factor is sought among the dopings of 10¹⁷ to 10²¹ per cm³ that give the coefficient the carriers' own sign, and leave the Fermi level within 0.5 eV of the gap. At 900 K it is still rising at one of those limits. At 300 K its coefficient is under 100 μV/K in size, so the carriers' own conduction of heat would leave a poor thermoelectric."], "on_the_method": {"known_error": "In our only tests with gaps over 1 eV in r²SCAN, on three oxides and TiCoSb, whose gaps reach 2.2 eV, it fell short of all 14 measured coefficients, typically by a third."}}, "run_times": {"this_property": ["r²SCAN+SOC single point with band energies, 4 runs (15 atoms, 48 k-points): from 8 s (bands at 6 k-points) to 29 s (bands at 83 k-points) on 16 vCPUs (AMD EPYC), summing to 81 s.", "Gaussian-process model of a hybrid's correction to the bands, 3 runs: 1 to 2 s each on 4 vCPUs (Intel Xeon), summing to 5 s.", "HSE06+SOC single point with band energies, 2 runs (15 atoms, 18 k-points, light settings): 2.1 min (bands at 12 k-points) and 2.9 min (bands at 18 k-points) on 16 vCPUs (AMD EPYC).", "BoltzTraP2, band interpolation and Boltzmann transport (15 atoms, 17 bands, 158 irreducible k-points): 5 s on 4 vCPUs (Intel Xeon).", "BoltzTraP2, band interpolation and search for valleys (15 atoms, 17 bands, 158 irreducible k-points): 2 s on 4 vCPUs (Intel Xeon).", "Together these used 1.7 vCPU-hours."]}}